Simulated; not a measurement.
{"formula": "Li2Ce2O2TeSe", "space_group": "P4mm", "property": "effective masses", "method": {"name": "r²SCAN without spin–orbit coupling or phonons, as the bare bands' conductivity masses, averaged over each edge's carriers at 300 K", "program": "The DFT code and BoltzTraP2 26.3.1"}, "notes": ["A carrier's mass is the harmonic mean over directions.", "The distance to the next band is the least at one k-point, among the states within 0.1 eV of the edge.", "The masses are averaged over magnetic domains.", "A density-of-states mass is that of one band with both spins which would hold as many carriers.", "Spin–orbit coupling on its heavy atoms can change the masses markedly.", "The moments are held in their order, which a real crystal may have lost at 300 K. Another order, even of nearly the same energy, can halve or double a heavy mass.", "Values are capped at 50 mₑ. A heavier mass is only rough, and the interpolation's noise can make it far too light.", "The remaining notes are on the crystal's structure and ground state.", "r²SCAN leaves the 4f electron of trivalent Ce at the Fermi level, which can make an insulator a metal. A partly filled 4f shell has several states in r²SCAN, and a calculation can end in one that is up to 0.1 eV per atom above the lowest.", "Beside the open 4f shell of trivalent Ce, Eu or Yb, the gap in r²SCAN usually opens at the 4f levels, and was 4 to 8 times too narrow in our tests on five oxides.", "r²SCAN can choose the wrong magnetic order, or give one to a crystal that really has none."], "caution": "Some of these results are doubtful; see the notes after them.", "structure": {"cell": {"a": 4.121, "c": 9.349}, "sites": [["Li", "2c", 0.5, 0, 0], ["Ce", "1a", 0, 0, 0.3532], ["Ce", "1b", 0.5, 0.5, 0.6031], ["O", "2c", 0.5, 0, 0.4774], ["Te", "1a", 0, 0, 0.8078], ["Se", "1b", 0.5, 0.5, 0.1633]], "relaxed_in": "r²SCAN", "starting_structure": "a calculated one from the Open Quantum Materials Database"}, "values": {"electron_mass_mₑ": 3.3, "electron_masses_by_direction_mₑ": {"in the ab plane": 2.2, "along c": "over 50"}, "electron_density_of_states_mass_mₑ": 2.4, "effective_density_of_conduction_states_at_300_K_per_cm3": 9.4e+19, "conduction_bottom_at": "Z", "distance_to_the_next_conduction_band_of_its_spin_eV": 0.07, "distance_to_the_conduction_bottom_of_the_other_spin_eV": 0.62, "hole_mass_mₑ": 23, "hole_masses_by_direction_mₑ": {"in the ab plane": 16, "along c": "over 50"}, "hole_density_of_states_mass_mₑ": 8.7, "effective_density_of_valence_states_at_300_K_per_cm3": 6.5e+20, "valence_top_at": "Γ", "distance_to_the_next_valence_band_of_its_spin_eV": 0.08, "distance_to_the_valence_top_of_the_other_spin_eV": 1.61}, "ground_state": {"method": "r²SCAN", "program": "dft", "energy_above_hull_meV_per_atom": 11, "magnetic_order": "ferromagnetic", "kind_of_order_is_decided_in_this_method": false}, "notes_on_the_results": {"notes": ["Electrons, whose edge lies at Z: 2.25 mₑ in the ab plane and 100 along c, with a harmonic mean of 3.33. Their density-of-states mass, that of one band with both spins which would hold as many carriers as all their valleys do, is 2.42 mₑ. At the edge's own wavevector, the next band of its spin lies 0.12 eV higher. Among the states within 0.1 eV of the edge, that vertical distance falls to about 0.07 eV. The other spin's edge lies about 0.62 eV higher.", "The valence band comes within 0.02 eV of its top at Z too.", "Holes, whose edge lies at Γ: 16.2 mₑ in the ab plane and 120 along c, with a harmonic mean of 22.7. Their band comes within 0.02 eV of that edge at Z, where the gap counts as direct. Their density-of-states mass, that of one band with both spins which would hold as many carriers as all their valleys do, is 8.73 mₑ. At the edge's own wavevector, the next band of its spin lies 0.15 eV lower. Among the states within 0.1 eV of the edge, that vertical distance falls to about 0.08 eV. The other spin's edge lies about 1.61 eV lower.", "HSE06 puts the conduction bottom at Γ, so the electrons' masses may differ from these.", "The gap of these bands, 0.55 eV, is well under HSE06's, 2.69, so their edges may be other states than the real ones, or have other shapes.", "The conduction band may be cerium's 4f, which r²SCAN misplaces.", "The remaining notes are on the crystal's structure and ground state.", "The magnetic order is undecided, since an order that lay near or below parallel spins in rougher runs has no final run on this structure.", "A distortion to a lower symmetry shifts atoms by up to 0.03 Å, which is averaged out in the structure that is given."], "on_the_method": {"known_error": "We have no test on magnets or on bands as narrow as its electrons' and holes', whose masses depend strongly on the functional, and whose real carriers often hop as small polarons."}}, "run_times": {"this_property": ["r²SCAN single point with band energies, 5 runs (8 atoms, 252 k-points, spin-polarised): from 2.2 min to 7.1 min (both of those: bands at 320 k-points) on 16 vCPUs, summing to 21 min.", "BoltzTraP2, band interpolation and Boltzmann transport (8 atoms, 8 bands, 345 irreducible k-points): 8 s on 4 vCPUs (AMD EPYC).", "Together these used 5.6 vCPU-hours."]}}